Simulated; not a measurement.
{"formula": "Y2ScMgO", "space_group": "P4/mmm", "property": "surface energy and work function", "of": {"face": "(1 1 0)", "terminations": ["ScMgO, with 2 Y at 1.72 Å beneath it as cut", "2 Y, with ScMgO at 1.72 Å beneath it as cut"]}, "method": {"name": "r²SCAN on a slab", "program": "dft", "known_error": "In our r²SCAN tests, work functions were 0.2 eV too low on average and up to 0.7 (37 faces of 16 crystals), and five elements' mean surface energies within 21% of measurement; compounds' are untested."}, "notes": ["The surface stress is rough: in our test on one face of a metal, it went from 0.8 to 1.9 N/m with the mesh and the thickness.", "The slab's two sides differ, so its energy and stress are their means, and any pair of numbers is in the order of the terminations.", "The slab is bare and stoichiometric. A learned potential (PET-OMat) chose its cut and starting positions, from which r²SCAN relaxed it, with its middle held. A reconstruction may have been missed, and no other thickness was tried."], "values": {"mean_surface_energy_J_per_m2": 1.27, "work_function_eV": [3.03, 2.85], "mean_tensile_surface_stress_averaged_over_directions_N_per_m": 1.7, "outer_atoms_move_out_from_slab_middle_A": [{"Sc": 0.08, "Mg": -0.01, "O": -0.22}, {"Y": 0.03}]}, "structure": {"cell": {"a": 4.87, "c": 4.442}, "sites": [["Y", "2e", 0, 0.5, 0.5], ["Sc", "1a", 0, 0, 0], ["Mg", "1c", 0.5, 0.5, 0], ["O", "1b", 0, 0, 0.5]], "relaxed_in": "r²SCAN", "starting_structure": "a calculated one from the Alexandria database", "slab": {"atoms": 25, "thickness_A": 17.2, "surface_cell": {"a": 4.44, "b": 6.89, "gamma": 90.0}}}, "ground_state": {"method": "r²SCAN", "program": "dft", "energy_above_hull_meV_per_atom": 35, "magnetic_order": "none"}, "notes_on_the_results": {"notes": ["The cut breaks 13.1 Y–Mg (3.30 Å), 13.1 Y–Sc (3.30 Å), 6.5 Sc–Mg (3.44 Å), 6.5 Y–O (2.44 Å) and 6.5 Y–Y (3.44 Å) bonds per nm², for the two new faces together.", "Another cut of this face gives 1.35 J/m²."]}, "run_times": {"this_property": ["The learned potential PET-OMat, first guess at the structure, which DFT may not use (5 atoms): 6 s on 4 vCPUs (Intel Xeon).", "The learned potential PET-OMat, screening and relaxations of candidate slabs, 3 runs (at most 112 atoms): from 37 s (1 face) to 3.8 min (12 faces) on 16 vCPUs (AMD EPYC), summing to 5.3 min.", "r²SCAN relaxation in a fixed cell, 4 runs (cell with vacuum): from 15 s (15 atoms, 72 k-points, 4 steps) to 2.4 min (25 atoms, 54 k-points, 5 steps) on 16 vCPUs, summing to 4.0 min.", "r²SCAN single point, 5 runs: from 16 s (20 atoms, 144 k-points, cell with vacuum) to 2.2 min (50 atoms, 56 k-points, cell with vacuum) on 16 vCPUs, summing to 4.2 min.", "r²SCAN single point, 3 runs (5 atoms): from 22 s (2,184 k-points) to 34 s (1,976 k-points) on 4 vCPUs (Intel Xeon), summing to 78 s.", "Together these used 3.7 vCPU-hours.", "These runs were for 4 cuts of its faces together."]}}